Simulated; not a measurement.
{"formula": "Sc2CoGaC", "space_group": "P4/mmm", "property": "magnetic ground state among collinear orders", "method": {"name": "r²SCAN", "program": "dft", "known_error": "On metals of V to Ni other than oxides and halides in our tests, it told rightly whether a magnet has a net moment or is an antiferromagnet in 82 of 96, made strong magnets' net moments 14% too large on average, and gave moments to 13 of 22 that have no magnetic order. Its competing phases and elements may have used any of our builds. Put on one zero, their energies agreed within 0.13 meV per atom in nine of ten, but about one magnetic run in fifty ended in another state."}, "notes": ["The moments are spins alone, and a site's is that within a sphere whose radius is about 0.4 of its atom's shortest bond.", "r²SCAN puts the magnetic metals Cr, Fe and Co too low in energy beside many of their compounds, so one that has been made can seem unstable, most of all where that element is among its competing phases.", "Plain r²SCAN's moments in the antiferromagnetic metals that we tested were about right where the measured ones are large, but 1 to 2 μB too high where those are about 2 μB or less. Plain r²SCAN also gives moments, small or large, to many metals that have no magnetic order."], "caution": "Some of these results are doubtful; see the notes after them.", "structure": {"cell": {"a": 4.509, "c": 3.738}, "sites": [["Sc", "2e", 0, 0.5, 0.5], ["Co", "1a", 0, 0, 0], ["Ga", "1c", 0.5, 0.5, 0], ["C", "1b", 0, 0, 0.5]], "relaxed_in": "r²SCAN", "starting_structure": "a calculated one from the Alexandria database"}, "values": {"magnetic_order": "antiferromagnetic", "kind_of_order_is_decided_in_this_method": true, "net_moment_μB_per_formula_unit": 0.0, "site_moments_μB": {"Sc": [0.03, -0.03, 0.0], "Co": [1.57, -1.57], "C": [0.1, -0.1]}, "list_of_orders": [{"order": "the ground state's order (spins opposed in none of the Co–Co pairs at 3.71 Å and half at 4.53 Å)", "energy_meV_per_magnetic_atom": -57}, {"order": "spins opposed in half of the Co–Co pairs at 3.71 Å and half at 4.53 Å", "energy_meV_per_magnetic_atom": -16.6}, {"order": "parallel spins", "energy_meV_per_magnetic_atom": 0}, {"order": "spins opposed in half of the Co–Co pairs at 3.71 Å and none at 4.53 Å", "energy_meV_per_magnetic_atom": 5.4}, {"order": "spins opposed in all of the Co–Co pairs at 3.71 Å and half at 4.53 Å", "energy_meV_per_magnetic_atom": 6.8}]}, "ground_state": {"method": "r²SCAN", "program": "dft", "energy_above_hull_meV_per_atom": 55}, "notes_on_the_results": {"notes": ["By their coarse meshes of k-points, the list's energies can be several meV off.", "Spins are parallel out to 3.74 Å, and opposed in half of the Co–Co pairs at 4.51 Å and in half at 5.86 Å. The spins form alternating (100) layers, 4.5 Å apart.", "This is the lowest state found from nine collinear starts. The list's distances and energies, per Co, are from rougher runs with fewer k-points, on the structure relaxed from parallel spins. With the two compared states relaxed and with the full k-points, this state lies 59 meV per Co below parallel spins. The list leaves out further states, from +45 up."]}}